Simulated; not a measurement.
{"formula": "ZrSeS", "space_group": "P3m1", "property": "band gap under pressure", "method": {"name": "r²SCAN+rVV10, from cells of slightly less and more volume with the shape and atoms relaxed, at 0 K", "program": "dft", "known_error": "In our tests of r²SCAN on nine mostly stiff crystals without moments, the gap's dE/d ln V was on average 1.0 eV from the measured one and its dE/dP 7 meV per GPa, though a soft crystal's error per GPa can be many times that."}, "notes": ["Its molecules, chains or layers are only weakly bound to one another, so the modulus, and any slope per GPa, is rough."], "caution": "Some of these results are doubtful; see the notes after them.", "values": {"gap_slope_with_pressure_meV_per_GPa": -75.4, "gap_slope_with_log_volume_eV": 2.19, "least_direct_gap_slope_with_log_volume_eV": null, "hydrostatic_bulk_modulus_GPa": 29.0}, "structure": {"cell": {"a": 3.731, "c": 6.029}, "sites": [["Zr", "1a", 0, 0, 0], ["Se", "1b", "1/3", "2/3", 0.2686], ["S", "1c", "2/3", "1/3", 0.7697]], "relaxed_in": "r²SCAN+rVV10", "starting_structure": "a calculated one from the Materials Project"}, "ground_state": {"method": "r²SCAN+rVV10", "program": "dft", "energy_above_hull_meV_per_atom": 0, "band_gap_eV": 0.91, "magnetic_order": "none"}, "notes_on_the_results": {"notes": ["With 2% less and more volume (steps of 0.02 in ln V), and the shape and atoms relaxed, the pressure changes by +0.65 and −0.51 GPa, which is a bulk modulus of 29.0 GPa. Each 1% of volume changes a by 0.14% and c by 0.72%.", "The r²SCAN+rVV10 gap changes by −51 meV when squeezed and by +37 meV when stretched, so dE/d ln V is 2.19 eV and dE/dP is −75.4 meV per GPa.", "The least direct gap changes by −23 meV when squeezed and by +7 meV when stretched. Those make no single slope. The squeezed side alone gives a dE/d ln V of 1.16 eV and the stretched side 0.37, and neither counts as a result.", "The remaining notes are on the crystal's structure and ground state.", "At its size, the gap in r²SCAN+rVV10 is typically 20 to 40% too narrow, by our tests, and can be under half the real one."]}, "run_times": {"this_property": ["r²SCAN+rVV10 relaxation in a fixed cell, 5 runs (3 atoms, 600 k-points): from 9 s (1 step) to 17 s (4 steps) on 4 vCPUs (AMD EPYC), summing to 59 s.", "r²SCAN+rVV10 single point with band energies, 3 runs (3 atoms, bands at 38 k-points): from 8 s (450 k-points) to 8 s (375 k-points) on 4 vCPUs (AMD EPYC), summing to 24 s.", "Together these used 5.5 vCPU-minutes."]}}